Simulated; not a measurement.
{"formula": "Ba3Ag3Al", "space_group": "C2/m", "property": "electric field gradients and quadrupole couplings", "method": {"name": "r²SCAN", "program": "dft", "known_error": "In our tests on 74 crystals, 83 quadrupole couplings of various elements lay typically 10% from the measured ones, and within 25% four times in five, though small ones can be far off."}, "notes": ["The gradients are for atoms at rest. Vzz is the tensor's principal value of largest size. A coupling is the size of eQVzz/h, for the isotope's tabulated quadrupole moment Q (Stone, IAEA, INDC(NDS)-0833, 2021). A site's number counts its element's sites in the structure's order."], "caution": "Some of these results are doubtful; see the notes after them.", "structure": {"cell": {"a": 12.622, "b": 4.76, "c": 16.582, "beta": 110.35}, "sites": [["Ba", "4i", 0.0254, 0, 0.3907], ["Ba", "4i", 0.1007, 0, 0.9208], ["Ba", "4i", 0.2462, 0, 0.2361], ["Ag", "4i", 0.3267, 0, 0.4582], ["Ag", "4i", 0.3997, 0, 0.92], ["Ag", "4i", 0.4427, 0, 0.7551], ["Al", "4i", 0.2558, 0, 0.5953]], "relaxed_in": "r²SCAN", "starting_structure": "a calculated one from the Alexandria database"}, "values": {"sites": {"Ba1": {"Vzz_1e21_V_per_m2": 6.49, "asymmetry": 0.56, "isotope": "137Ba", "quadrupole_coupling_size_MHz": 37.0, "highest_NQR_line_MHz": 19.5}, "Ba2": {"Vzz_1e21_V_per_m2": 3.62, "asymmetry": 0.25, "isotope": "137Ba", "quadrupole_coupling_size_MHz": 20.7, "highest_NQR_line_MHz": 10.4}, "Ba3": {"Vzz_1e21_V_per_m2": 5.46, "asymmetry": 0.57, "isotope": "137Ba", "quadrupole_coupling_size_MHz": 31.2, "highest_NQR_line_MHz": 16.4}, "Ag1": {"Vzz_1e21_V_per_m2": 9.53, "asymmetry": 0.85}, "Ag2": {"Vzz_1e21_V_per_m2": 5.83, "asymmetry": 0.76}, "Ag3": {"Vzz_1e21_V_per_m2": -9.97, "asymmetry": 0.64}, "Al": {"Vzz_1e21_V_per_m2": 1.16, "asymmetry": 0.14, "Vzz_axis": "along c", "isotope": "27Al", "quadrupole_coupling_size_MHz": 4.13, "highest_NQR_line_MHz": 1.23}}}, "ground_state": {"method": "r²SCAN", "program": "dft", "energy_above_hull_meV_per_atom": 39, "magnetic_order": "none"}, "notes_on_the_results": {"notes": ["By Löwdin's projections, Al's p orbital along the axis of Vzz holds 0.77 electrons, and the two across it 0.85 each on average. These counts move charge from anions to cations, so they compare only between sites with like neighbours, and to about 0.03 electron. In our tests an imbalance of under 0.2 electron followed the gradient poorly.", "At Ba1, Ba2, Ba3, Ag1, Ag2 and Ag3, a coarser mesh of k-points may change the gradient by up to a quarter, or by 0.04 × 10²¹ V/m² where it is small.", "Where the asymmetry is near 1, Vzz's sign and axis say little."]}, "run_times": {"this_property": ["r²SCAN single point with electric field gradients, 2 runs (14 atoms): 23 s (225 k-points) and 41 s (432 k-points) on 16 vCPUs (AMD EPYC).", "r²SCAN single point (14 atoms, 225 k-points): 39 s on 16 vCPUs (AMD EPYC).", "Together these used 27 vCPU-minutes."]}}